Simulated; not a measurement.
{"formula": "YMgNi2Ge2", "space_group": "P-3m1", "property": "plasma frequency and Fermi velocity", "method": {"name": "r²SCAN", "program": "The DFT code and BoltzTraP2 26.3.1", "known_error": "In our tests on 28 metals, its plasma frequencies missed the measured ones by 13% in the median and were mostly too high, most of all in the magnets Fe and FeSn, at 1.7 and 2.6 times the measured."}, "notes": ["BoltzTraP2 interpolated the bands from 244 irreducible k-points. The sums over the Fermi surface are at 300 K, without spin–orbit coupling. The plasma frequency is Drude's, unscreened. All electrons are taken to have one mean free path λ, which isn't calculated. Correlations that make electrons heavier are left out."], "values": {"plasma_frequency_eV": 5.21, "rms_fermi_velocity_1e5_m_per_s": 5.91, "resistivity_times_mean_free_path_1e-16_ohm_m2": 10.9, "lowest_plasma_frequency_eV": 3.97, "highest_plasma_frequency_eV": 5.73, "resistivity_times_mean_free_path_along_best_axis_1e-16_ohm_m2": 9.15, "resistivity_times_mean_free_path_along_worst_axis_1e-16_ohm_m2": 17.7}, "structure": {"cell": {"a": 4.116, "c": 6.663}, "sites": [["Y", "1a", 0, 0, 0], ["Mg", "1b", 0, 0, 0.5], ["Ni", "2d", "1/3", "2/3", 0.3253], ["Ge", "2d", "1/3", "2/3", 0.7186]], "relaxed_in": "r²SCAN", "starting_structure": "a calculated one from the Alexandria database"}, "ground_state": {"method": "r²SCAN", "program": "dft", "energy_above_hull_meV_per_atom": 10, "magnetic_order": "none"}, "notes_on_the_results": {"notes": ["The plasma frequency is 5.73 eV in the ab plane and 3.97 along c, with a root mean square of 5.21. On their own k-mesh, these sums have 0.49 states per eV and atom at the Fermi level.", "The resistivity times λ is 9.15 × 10⁻¹⁶ Ω m² in the ab plane and 17.7 along c, with a harmonic mean of 10.9."]}, "run_times": {"this_property": ["r²SCAN single point with band energies, 3 runs (6 atoms, 450 k-points): from 9 s (bands at 94 k-points) to 21 s (bands at 320 k-points) on 4 vCPUs (AMD EPYC), summing to 46 s.", "BoltzTraP2, band interpolation and Boltzmann transport, 2 runs (6 atoms, 5 bands): 10 s (94 irreducible k-points) and 10 s (244 irreducible k-points) on 4 vCPUs (AMD EPYC).", "Together these used 4.4 vCPU-minutes."]}}